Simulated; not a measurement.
{"formula": "LuScCoSi2", "space_group": "C2/m", "property": "plasma frequency and Fermi velocity", "method": {"name": "r²SCAN", "program": "The DFT code and BoltzTraP2 26.3.1", "known_error": "In our tests on 28 metals, its plasma frequencies missed the measured ones by 13% in the median and were mostly too high, most of all in the magnets Fe and FeSn, at 1.7 and 2.6 times the measured."}, "notes": ["BoltzTraP2 interpolated the bands from 1320 irreducible k-points. The sums over the Fermi surface are at 300 K, without spin–orbit coupling. The plasma frequency is Drude's, unscreened. All electrons are taken to have one mean free path λ, which isn't calculated. Correlations that make electrons heavier are left out.", "These are the figures of the magnetic order that is given, and can change much with that order.", "The remaining notes are on the crystal's structure and ground state.", "r²SCAN puts the magnetic metals Cr, Fe and Co too low in energy beside many of their compounds, so one that has been made can seem unstable, most of all where that element is among its competing phases.", "r²SCAN can give a metal moments that are too large, or that the real one lacks, and can choose the wrong order."], "caution": "The crystal's structure or ground state is in some doubt; see the notes after the results.", "structure": {"cell": {"a": 10.003, "b": 3.987, "c": 9.547, "beta": 118.71}, "sites": [["Lu", "4i", 0.1882, 0, 0.105], ["Sc", "4i", 0.0027, 0, 0.3304], ["Co", "4i", 0.2709, 0, 0.623], ["Si", "4i", 0.3562, 0, 0.4363], ["Si", "4i", 0.4944, 0, 0.1297]], "relaxed_in": "r²SCAN", "starting_structure": "a calculated one from the Open Quantum Materials Database"}, "values": {"plasma_frequency_eV": 1.98, "rms_fermi_velocity_1e5_m_per_s": 2.41, "resistivity_times_mean_free_path_1e-16_ohm_m2": 33.6, "lowest_plasma_frequency_eV": 1.24, "highest_plasma_frequency_eV": 2.28, "resistivity_times_mean_free_path_along_best_axis_1e-16_ohm_m2": 25.8, "resistivity_times_mean_free_path_along_worst_axis_1e-16_ohm_m2": 76.7, "spin_polarisation_of_current_percent": 29}, "ground_state": {"method": "r²SCAN", "program": "dft", "energy_above_hull_meV_per_atom": 16, "magnetic_order": "ferrimagnetic", "kind_of_order_is_decided_in_this_method": false}, "notes_on_the_results": {"notes": ["The plasma frequency is 2.28 eV at 8° from a, 2.24 along b and 1.24 at 8° from the normal to the ab plane, with a root mean square of 1.98.", "The resistivity times λ is 25.8 × 10⁻¹⁶ Ω m² along b, 26.6 at 6° from a and 76.7 at 6° from the normal to the ab plane, with a harmonic mean of 33.6.", "The mean plasma frequency is 1.59 eV for the majority spin and 1.18 eV for the minority spin, which add in squares. In these sums the two spins have 0.29 and 0.14 states per eV and atom, with root-mean-square velocities of 2.34 and 2.54 × 10⁵ m/s. With one relaxation time, the current's spin polarisation is 29%, in favour of the majority spin.", "The remaining notes are on the crystal's structure and ground state.", "The magnetic order is undecided, since the lowest states are too close to rank with confidence."]}, "run_times": {"this_property": ["r²SCAN single point with band energies, 15 runs (20 atoms, 320 k-points, spin-polarised): from 48 s (bands at 82 k-points) to 5.6 min (bands at 241 k-points) on 16 vCPUs, summing to 39 min.", "BoltzTraP2, band interpolation and Boltzmann transport, 4 runs (20 atoms): from 3 s (23 bands, 82 irreducible k-points) to 9 s (25 bands, 1,320 irreducible k-points) on 4 vCPUs (AMD EPYC), summing to 19 s.", "Together these used 10 vCPU-hours."]}}